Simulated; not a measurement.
{"formula": "LuPdBi", "space_group": "F-43m", "property": "band gap", "method": {"name": "HSE06, without phonons or spin–orbit coupling, but for the values that name the coupling", "program": "dft", "known_error": "In our tests HSE06 closed several narrow gaps, of up to 0.3 eV, and an optical one of 0.75 eV. A zero can also be false where the real crystal has a lower symmetry."}, "caution": "The crystal's structure or ground state is in some doubt; see the notes after the results.", "structure": {"cell": {"a": 6.606}, "sites": [["Lu", "4a", 0, 0, 0], ["Pd", "4c", 0.25, 0.25, 0.25], ["Bi", "4b", 0.5, 0.5, 0.5]], "relaxed_in": "r²SCAN", "starting_structure": "a calculated one from the Materials Project"}, "values": {"band_gap_eV": 0.0, "band_gap_with_spin_orbit_eV": 0.0}, "ground_state": {"method": "r²SCAN", "program": "dft", "energy_above_hull_meV_per_atom": 0, "band_gap_eV": 0.0, "band_gap_with_spin_orbit_eV": 0.0, "magnetic_order": "none"}, "notes_on_the_results": {"notes": ["The bands touch, cross or nearly do, so any gap is under 0.05 eV.", "The band edges aren't followed once the gap has closed, so how far the bands overlap or have crossed is unknown.", "When HSE06 is made self-consistent with spin–orbit coupling, any gap is still under 0.05 eV.", "The remaining notes are on the crystal's structure and ground state.", "The ground state's bands, in r²SCAN, touch or overlap only slightly, and that functional can close a real gap.", "Spin–orbit coupling takes the ground state's density of states at the Fermi level from 0.01 to 0.04 per eV per atom."]}, "run_times": {"this_property": ["HSE06 single point with band energies (3 atoms, 6×6×6 k-mesh, bands at 1 k-point): 24 s on 16 vCPUs (AMD EPYC).", "HSE06+SOC single point (3 atoms, 6×6×6 k-mesh): 41 s on 16 vCPUs (Intel Xeon).", "Together these used 17 vCPU-minutes."]}}